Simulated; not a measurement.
{"molecule": "CoCl(OH)", "what": "The cross section and rate for the ionisation of chloro(hydroxo)cobalt by electrons, with its polarisability, in the gas", "formula": "HClCoO", "ligands": {"OH": "hydroxo"}, "about": "Each species is calculated as one molecule in vacuum, in its lowest form found. Molecules are chosen to fill series, and some have never been made.", "series": ["The ions of MCl(OH), in the gas", "The ions of Co(OH)X, in the gas", "The ions of CoClX, in the gas", "The ions of CoClₙ(OH), in the gas", "The ions of CoCl₂₋ₙ(OH)ₙ, in the gas"], "method": {"structure": "The lowest form found of the neutral, a quartet, from starts that the learned potential OrbMol-v2 proposed. It was relaxed in ωB97X-D3(BJ), in PySCF.", "cross_section": "The binary-encounter-Bethe (BEB) model of Kim and Rudd (Phys. Rev. A 50, 3954), a formula with no fitted constant, on the binding and kinetic energies of Hartree–Fock orbitals from PySCF 2.15.1. Those are in def2-TZVP. The level with the largest share (34%) of the orbital that ωB97X-D3(BJ)'s ion lacks is moved to ωB97M-V's vertical ionisation energy, as is any that lies above that, and the others keep Hartree–Fock's energies, which are often too deep. The rates depend strongly on those levels, so they're rougher than the peak. It's the total over all the ions that a collision gives, but leaves out excitation followed by autoionisation. Orbitals of like energies are listed together. Atoms beyond Ne have that basis uncontracted, and SBKJC core potentials, after Huo and Kim (Chem. Phys. Lett. 319, 576). Ionisation from those cores is left out.", "on_G₀W₀'s_levels": "The same sum, on ωB97X-D3(BJ)'s orbitals in that basis, with their binding energies from PySCF's G₀W₀ (density-fitted, by analytic continuation), and with no level moved. Each estimates a band of the photoelectron spectrum, without spin–orbit coupling, though beyond about 20 eV a real band often breaks up into satellites. Levels that DFT puts deeper than 40 eV only keep DFT's energies, and are marked so. A level's make-up is Löwdin's, in the free atoms' orbitals. Each spin has levels of its own, which only roughly stand for the ion's multiplets.", "dipole_and_polarisability": "ωB97M-V without its VV10 term, in PySCF, with all electrons in x2c-TZVPPall and diffuse functions. The polarisability is the electronic part alone, from the dipole in small static fields."}, "checks_against_measurements": ["On 1 measured peak cross section of a transition metal's compound, BEB on Hartree–Fock's levels is off by 0.30 Å² (2.0%), but that is too few to judge. BEB on G₀W₀'s levels is off by 9.7%.", "The rates, and the cross sections away from the peak, aren't checked.", "On 23 measured first photoelectron bands of transition metals' compounds (mostly closed shells), G₀W₀ is off by a mean of 0.25 eV (2.6%) and at most 0.7 eV, which passes the limit of 5% that was set beforehand. Their deeper levels aren't checked.", "On 16 measured polarisabilities (of hydrides, halides, three metallocenes and OsO4), ωB97M-V is off by a mean of 0.31 Å³ (3.6%), which passes the limit of 6% that was set beforehand, as do its trends. It had no case like this one, so this counts as unchecked."], "vertical_ionisation_energy_eV": {"ωB97M-V": 10.35, "PBE0-D3(BJ)": 9.96, "r²SCAN-D4": 9.58, "B2GP-PLYP-D3(BJ)": 10.66, "CCSD(T)": 10.27}, "Hartree–Fock_orbitals_[binding_eV,kinetic_eV,electrons]": [[12.0, 42.1, 1, "moved to the ionisation energy"], [12.1, 35.2, 2], [12.3, 22.9, 1], [12.9, 46.9, 2], [13.0, 57.3, 2], [13.3, 51.6, 1], [13.7, 57.1, 1], [15.2, 130.1, 1], [16.3, 102.3, 1], [16.6, 207.2, 1], [18.9, 88.4, 1], [19.4, 222.2, 1], [20.2, 172.0, 1], [20.7, 220.6, 1], [21.0, 195.2, 1], [21.2, 217.8, 1], [28.7, 16.8, 2], [34.8, 74.0, 2], [78.4, 113.9, 3], [88.5, 116.4, 3], [122.5, 60.1, 1], [130.9, 61.0, 1], [558.4, 794.4, 2]], "BEB_cross_section_Å²": {"12 eV": 0.086, "15 eV": 0.895, "20 eV": 2.5, "30 eV": 4.81, "50 eV": 6.93, "70 eV": 7.56, "100 eV": 7.61, "200 eV": 6.5, "500 eV": 4.13, "1000 eV": 2.61}, "its_peak": {"eV": 86, "Å²": 7.65}, "BEB_rate_coefficient_for_Maxwellian_electrons_m³_per_s": {"kT = 2 eV": {"value": 1.2e-16, "with_the_methods'_highest_and_lowest_ionisation_energies": [1.1e-16, 1.4e-16]}, "kT = 3 eV": {"value": 1.2e-15, "with_the_methods'_highest_and_lowest_ionisation_energies": [1.1e-15, 1.3e-15]}, "kT = 5 eV": {"value": 8.6e-15, "with_the_methods'_highest_and_lowest_ionisation_energies": [8.4e-15, 9.1e-15]}, "kT = 10 eV": {"value": 4.8e-14, "with_the_methods'_highest_and_lowest_ionisation_energies": [4.8e-14, 5e-14]}}, "on_G₀W₀'s_levels": {"G₀W₀_levels_[binding_eV,kinetic_eV,electrons,make-up]": [[10.5, 118.3, 1, "46% Co 3d, 32% Cl 3p"], [11.3, 63.3, 2, "66% Cl 3p, 24% O 2p"], [11.6, 31.2, 1, "73% Cl 3p, 26% O 2p"], [11.7, 44.3, 1, "69% Cl 3p, 20% O 2p"], [11.9, 92.5, 1, "28% Co 3d, 27% Cl 3p"], [12.1, 64.1, 1, "61% O 2p, 21% Cl 3p"], [12.2, 51.1, 1, "63% O 2p, 34% Cl 3p"], [12.2, 84.2, 1, "51% O 2p, 27% Co 3d"], [12.2, 192.8, 1, "88% Co 3d"], [12.3, 51.4, 1, "52% Cl 3p, 38% O 2p"], [13.3, 63.7, 1, "55% Cl 3p, 20% O 2p"], [13.8, 113.9, 1, "39% Co 3d, 31% Cl 3p"], [14.1, 221.5, 1, "100% Co 3d"], [15.1, 224.7, 1, "99% Co 3d"], [15.3, 192.4, 2, "86% Co 3d"], [17.4, 69.7, 1, "65% O 2p"], [17.8, 86.6, 1, "56% O 2p, 25% Co 3d"], [24.5, 16.5, 2, "93% Cl 3s"], [30.6, 75.1, 2, "77% O 2s"], [69.4, 113.9, 3, "100% Co 3p", "DFT's"], [73.7, 115.6, 3, "100% Co 3p", "DFT's"], [107.6, 60.0, 1, "99% Co 3s", "DFT's"], [111.7, 60.6, 1, "99% Co 3s", "DFT's"], [522.9, 793.9, 2, "100% O 1s", "DFT's"]], "BEB_cross_section_Å²": {"12 eV": 0.107, "15 eV": 1.1, "20 eV": 2.85, "30 eV": 5.33, "50 eV": 7.67, "70 eV": 8.41, "100 eV": 8.56, "200 eV": 7.43, "500 eV": 4.78, "1000 eV": 3.03}, "its_peak": {"eV": 92, "Å²": 8.58}, "BEB_rate_coefficient_for_Maxwellian_electrons_m³_per_s": {"kT = 2 eV": 1.4e-16, "kT = 3 eV": 1.4e-15, "kT = 5 eV": 9.9e-15, "kT = 10 eV": 5.4e-14}, "agreement": "Its first level, at 10.53 eV, is 2% above ωB97M-V's vertical ionisation energy. Its peak is 12% above that on Hartree–Fock's levels, and its rate at kT = 3 eV is 18% above theirs."}, "in_ωB97M-V": {"dipole_moment_D": 1.87, "mean_polarisability_Å³": 6.82}, "atoms_in_ωB97X-D3(BJ)_Å": "Co 0.000 0.000 0.000; Cl 1.732 -0.396 -1.129; O -1.415 0.526 0.873; H -1.862 1.365 0.977", "run_times": ["ωB97X-D3(BJ) relaxations of a neutral species, with its vibrations, and its single points in four functionals and with spin–orbit coupling, and its ions at that structure, its Hartree–Fock orbitals and its dipole in small fields, in PySCF (4 atoms): 745 s on 4 vCPUs (AMD EPYC).", "ωB97X-D3(BJ) single points of a neutral and its cation, with the neutral's Hartree–Fock orbitals and G0W0 levels, in PySCF (4 atoms): 135 s on 4 vCPUs (AMD EPYC)."]}